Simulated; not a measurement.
{"formula": "Ta2Ni9Al", "space_group": "P4/mmm", "property": "Bader charges", "method": {"name": "r²SCAN, with Bader's analysis of the density", "program": "our DFT code", "known_error": "In our tests on over 100 crystals, our DFT code's and VASP's mean charges of an element differed by 0.01 e in the median, and by about 0.3 e at most, in perchlorates, where our DFT code's match a calculation with all the electrons."}, "notes": ["Sites are numbered by element in the order of the structure's list, and are given only where an element's atoms differ by 0.05 e or more.", "A Bader charge is not an oxidation state: in a salt it's usually smaller, and in an alloy it also counts how the atoms share the space.", "Our own script averages the atoms' charges, and gives any maximum of the density on a bond between two like atoms of a non-metal or metalloid to those atoms.", "Electrons between the atoms, as in an electride, count as an atom's unless the density has a maximum there.", "The values leave out spin–orbit coupling."], "values": {"mean_charges_e": {"Ta": 1.36, "Ni": -0.52, "Al": 1.92}, "charges_of_unlike_sites_e": {"Ni1": -0.62, "Ni2": -0.42, "Ni3": -0.44, "Ni4": -0.57}, "mean_basin_volumes_Å3": {"Ta": 12.3, "Ni": 12.2, "Al": 5.6}}, "structure": {"cell": {"a": 3.614, "c": 10.731}, "sites": [["Ta", "2g", 0, 0, 0.3258], ["Ni", "1c", 0.5, 0.5, 0], ["Ni", "2e", 0, 0.5, 0.5], ["Ni", "2h", 0.5, 0.5, 0.3326], ["Ni", "4i", 0, 0.5, 0.1628], ["Al", "1a", 0, 0, 0]], "relaxed_in": "r²SCAN", "starting_structure": "a calculated one from the Alexandria database"}, "ground_state": {"method": "r²SCAN", "program": "our DFT code", "energy_above_hull_meV_per_atom": 44, "magnetic_order": "none"}, "run_times": {"this_property": ["Our DFT code, r²SCAN single point with Bader charges (12 atoms, 588 k-points): 72 s on 4 vCPUs (Intel Xeon)."]}}